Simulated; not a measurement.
{"formula": "CuHg2InS4", "space_group": "Pmn2_1", "property": "lattice thermal conductivity", "of": {"temperature_K": 600}, "method": {"name": "the phonons' Boltzmann equation with three-phonon, four-phonon and isotope scattering but none by electrons, and wave-like tunnelling between branches, on forces from r²SCAN", "program": "The DFT code, phono3py 4.13 and FourPhonon 1.3, with our own scripts for the force constants", "known_error": "In our tests near 300 K, some in PBEsol, crystals that were too anharmonic for this method or had imaginary modes came out at 0.3 to 4 times the measured value."}, "notes": ["The crystal is taken as perfectly ordered, and any mixing of its elements on one kind of site, as in a solid solution, would usually lower the conductivity, and greatly if their masses differ widely.", "In r²SCAN the crystal has no gap, or one of under 0.1 eV. Heat that electrons carry, which is most of a good metal's, is left out, and so is their scattering of phonons. In our test, InAs, InSb and black phosphorus, whose calculated gaps are under 0.1 eV, came within 13% of their measured conductivities. Cu, TiC and θ-TaN came within 15% of the lattice's part in published calculations that have that scattering, but W was 4 times as high. Al was about 2 to 3.5 times as high as published even without it. TiN, HfN, TaC and NbC, which were checked for their high values, were 4 to 9 times as high as published lattice parts.", "The supercells' electrons are smeared by 0.2 eV, which weakens any anomaly that comes from the Fermi surface.", "Wavevectors q are in the reciprocal axes of the conventional cell.", "The values leave out spin–orbit coupling.", "The remaining notes are on the crystal's structure and ground state.", "r²SCAN puts Cu's and Ag's filled d levels too high, so such a compound's gap is typically 0.6 to 1.1 eV too narrow, and can close."], "caution": "Some of these results are doubtful; see the notes after them.", "values": {"conductivity_W_per_m_K": null}, "structure": {"cell": {"a": 8.022, "b": 7.059, "c": 6.648}, "sites": [["Cu", "2a", 0, 0.1621, 0], ["Hg", "4b", 0.2488, 0.3318, 0.4942], ["In", "2a", 0, 0.8377, 0.4979], ["S", "2a", 0, 0.1577, 0.6538], ["S", "2a", 0, 0.8601, 0.1239], ["S", "4b", 0.2359, 0.3202, 0.1069]], "relaxed_in": "r²SCAN", "starting_structure": "a calculated one from the Alexandria database"}, "ground_state": {"method": "r²SCAN", "program": "dft", "energy_above_hull_meV_per_atom": 15, "magnetic_order": "none"}, "notes_on_the_results": {"notes": ["The conductivity isn't settled, since in displacements as large as thermal motion's at 600 K the cubic forces are 35.6% of the harmonic ones, and we trust force constants of the lattice at rest only up to 30%. The fitted force constants give no imaginary phonon.", "Its phonons' widths are on average 9.4% of their frequencies, where we trust this perturbation theory only up to 8%. Without four-phonon scattering, whose calculated rates are unsure once they are so high, the mean width would be 5.5%. The solution itself came to 0.57 W/(m K), as a mean over directions. That and the figures below may be far off, and count as no values. In our tests, crystals that were too anharmonic mostly came out at 0.4 to 0.9 times their measured conductivities, but CuI at 4 times. The force constants were fitted to the forces in 86 randomly displaced supercells, without the long-range forces of Born charges, which need a gap.", "By direction, the solution came to 0.79 W/(m K) along a, 0.43 along b and 0.50 along c.", "The heat capacity is 1.73 MJ/(m³ K). In displacements as large as classical thermal motion's, the cubic forces are 36% of the harmonic ones. The strongest bonds set that figure, which says little of a loosely held atom. Over all the modes, most of which carry little heat, the phonons' widths are on average 9.4% of their frequencies, and would be 5.5% without four-phonon scattering. Four-phonon collisions make 43% of the scattering of those that carry the heat.", "Half of the heat is carried by phonons below 27 cm⁻¹, and nine tenths below 98, in a spectrum that reaches 315 and whose widest gap runs from 129 to 200. Half is carried by free paths of over 4.9 nm, in modes that hold 0.95% of the heat capacity. Half is carried by phonons that are faster than 1.5 km/s, and half by those that live longer than 3.5 ps. These medians follow whichever modes still carry the heat, so more scattering can raise them.", "By frequency, in steps of 20 cm⁻¹ from zero, the shares of the heat are 36, 21, 12, 12, 11 and 5%, with 4% above 120. By branch, counted from the lowest at each wavevector, the first 6 carry 22, 22, 4, 5, 2 and 1%, and the other 42 together 44%.", "These are the 8 modes with the largest shares of the heat on this mesh of 441 wavevectors, each with its number of equivalent wavevectors, its frequency, speed and lifetime, and their joint share: branch 2 at q = (1/7, 0, 0), ×2, 10 cm⁻¹, 1.7 km/s, 66 ps, 4.2%; branch 1 at q = (1/7, 0, 0), ×2, 9 cm⁻¹, 1.5 km/s, 78 ps, 3.7%; branch 1 at q = (1/7, 0, 1/9), ×4, 14 cm⁻¹, 1.6 km/s, 36 ps, 3.3%; branch 2 at q = (0, 0, 1/9), ×2, 9 cm⁻¹, 1.5 km/s, 66 ps, 3.0%; branch 4 at q = (0, 1/7, 0), ×2, 25 cm⁻¹, 3.6 km/s, 9.4 ps, 3.0%; branch 1 at q = (0, 0, 1/9), ×2, 8 cm⁻¹, 1.4 km/s, 66 ps, 2.5%; branch 2 at q = (0, 1/7, 1/9), ×4, 16 cm⁻¹, 1.7 km/s, 21 ps, 2.4%; branch 1 at q = (0, 1/7, 0), ×2, 11 cm⁻¹, 1.5 km/s, 38 ps, 2.2%. The modes nearest Γ also stand for the longer waves that the mesh misses, so their shares, and those of the lowest frequencies, depend on the mesh. The four-phonon rates are sampled at random, so the lifetime and share of a mode that is scattered mostly that way can be far off.", "It would be 88% higher without four-phonon scattering, the same with one isotope of each element, and the same by relaxation times, which treat every collision as resisting the flow. The rise without four-phonon scattering is more than those collisions' share suggests, partly since it rests on modes with little other scattering, which are sampled coarsely. Tunnelling between modes gives 26% of it, or 0.15 W/(m K), which is left out of the shares of the heat above. Our own correction for the longest sound waves, which phono3py's mesh samples poorly, gives 11% of the conductivity. In grains of 100 nm, whose walls scatter every phonon, it is 0.50 W/(m K), or 88% as much. That includes 0.15 W/(m K) of tunnelling, which was calculated again with the walls' scattering added to the modes' widths. Of the heat in those grains, tunnelling aside, half is carried below 44 cm⁻¹ and nine tenths below 101, and the lowest three branches carry 39%. With tunnelling, the conductivity within such a grain is 0.68 W/(m K) along a, 0.38 along b and 0.43 along c. Tunnelling isn't calculated again for the mean values without four-phonon scattering and with one isotope of each element, but is held at 0.15 W/(m K).", "By the fitted force constants, the lowest optical mode at Γ is 24 cm⁻¹, moving the atoms mostly along a, with 93% of its kinetic energy on Hg; and the lowest mode of the waves that double the cell, at q = (0, 1/2, 0), is 22 cm⁻¹, moving the atoms mostly along a, with 80% of its kinetic energy on Hg. Under 40 cm⁻¹ the fit can be off by tens of cm⁻¹, and can hide a weak instability. A mode can be low because its atoms are heavy, so these shares needn't show which atom is held most loosely.", "At 600 K its phonons are strongly damped. Heat then also shifts their frequencies, which is left out, and can change the value by a third or more.", "A separate calculation of its harmonic spectrum, by frozen waves, found no imaginary mode at its own wavevectors."]}, "run_times": {"this_property": ["Drawing of randomly displaced supercells: 2 s on 4 vCPUs (AMD EPYC).", "r²SCAN single point, 90 runs: from 19 s (48 atoms, 18 k-points) to 2.4 min (80 atoms, 36 k-points) on 16 vCPUs (AMD EPYC), summing to 69 min.", "phono3py and FourPhonon, phonon Boltzmann transport with three-phonon scattering and randomly sampled four-phonon processes, after a fit of force constants to given forces (16 atoms, 441 three-phonon q-points): 3.3 min on 16 vCPUs (Intel Xeon).", "Together these used 19 vCPU-hours."]}}